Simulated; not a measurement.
{"formula": "YAlO3", "space_group": "Pnma", "property": "the volume at which its energy is least, and the bulk modulus", "method": {"name": "AFQMC on the volume, starting from the crystal as relaxed in r²SCAN", "program": "Our DFT code; VASP 6.6.1", "by_quantity": ["bulk modulus: AFQMC, under hydrostatic pressure; in a supercell of 20 atoms, carried to the infinite crystal by the RPA", "volume: AFQMC; in a supercell of 20 atoms, carried to the infinite crystal by the RPA"], "in_general": "Auxiliary-field quantum Monte Carlo (AFQMC), without a constraint, in a supercell of up to 168 electrons, carried to the infinite crystal by Hartree–Fock and the random-phase approximation (RPA). It takes three volumes, without vibrations. For twelve simple crystals its volumes lay 0.9% above the measurements in Goldzak et al. (2022) on average, and r²SCAN's 1.2%. Its bulk moduli missed by 2% (at most 8%), and r²SCAN's by 3%. Our DFT code does the random walk, with harder atomic datasets than a ground state's, at their own cutoff. VASP gives Hartree–Fock and the RPA. Our own scripts choose the supercells, extrapolate in the basis and the k-mesh, and add the parts.", "caveats": ["Our DFT code calculated the energy by auxiliary-field quantum Monte Carlo (AFQMC) at 9.21, 10.18 and 11.25 Å³ per atom, in a supercell of 20 atoms at one k-point, with a basis made from PBEsol's orbitals. VASP carried it to the infinite crystal by the random-phase approximation (RPA) on Hartree–Fock orbitals. The cell's shape changes as it does under a slight pressure in r²SCAN. At each volume, r²SCAN relaxed the atoms.", "The errors are judged from the walk's noise, and from our tests on other crystals against measurements and in larger supercells.", "Correlation in the outer cores of Al and As is left out here, and in tests with the RPA that omission enlarged three compounds' volumes by 0.7 to 2.5%."]}, "notes": ["Our DFT code calculated the energy by auxiliary-field quantum Monte Carlo (AFQMC) at 9.21, 10.18 and 11.25 Å³ per atom, in a supercell of 20 atoms at one k-point, with a basis made from PBEsol's orbitals. VASP carried it to the infinite crystal by the random-phase approximation (RPA) on Hartree–Fock orbitals. The cell's shape changes as it does under a slight pressure in r²SCAN. At each volume, r²SCAN relaxed the atoms.", "The errors are judged from the walk's noise, and from our tests on other crystals against measurements and in larger supercells. The curve's shape is r²SCAN's: the volume takes only its slope from AFQMC, and the bulk modulus its curvature too."], "structure": {"cell": {"a": 5.326, "b": 7.378, "c": 5.18}, "sites": [["Y", "4c", 0.0528, 0.25, 0.4879], ["Al", "4a", 0, 0, 0], ["O", "4c", 0.4783, 0.25, 0.584], ["O", "8d", 0.2066, 0.5443, 0.7063]], "relaxed_in": "r²SCAN", "starting_structure": "a calculated one from the Materials Project"}, "values": {"volume_by_AFQMC_in_Å³_per_atom": 10.21, "correction_by_AFQMC_to_the_volume_in_%": 0.3, "bulk_modulus_by_AFQMC_in_GPa": 207}, "notes_on_the_results": {"notes": ["Volume by AFQMC: 10.21 ± 0.11 Å³ per atom, with the atoms at rest, which is 0.3% larger than r²SCAN's 10.18. The difference is no more than the error, so it doesn't settle which volume is the larger.", "Bulk modulus by AFQMC: 207 ± 13 GPa, at that volume. On the same path r²SCAN gives 208 GPa, at its own volume.", "From the smallest volume to the largest, AFQMC's energy changes by −18 meV per atom, and r²SCAN's by −9. Of AFQMC's, Hartree–Fock gives −16, the RPA's correlation 46 and the walk −47.", "Found in the same way, and set against r²SCAN's, the volume with Hartree–Fock alone is about the same, and with the RPA on Hartree–Fock orbitals it is about 1% smaller."], "on_the_method": {"uncertainty_of_the_calculation": {"bulk modulus": "13 GPa", "volume": "0.11 Å³ per atom"}}}, "run_times": {"this_calculation": ["Our DFT code, PBEsol ground state (20 atoms, 18 k-points): 6 s on 4 vCPUs (Intel Xeon).", "Our DFT code, r²SCAN relaxation in a fixed cell, 6 runs (20 atoms, 200 k-points): from 5 s (1 step) to 13 s (4 steps) on 16 vCPUs, summing to 57 s.", "Our DFT code, free-projection AFQMC energy with its PBEsol orbitals, 3 runs (20 atoms, 1 k-point, 120 correlated electrons, 390 orbitals): from 45 min to 96 min (both of those: statistical error of 0.6 meV per atom) on 32 vCPUs, summing to 3.1 h."]}}